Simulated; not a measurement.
{"formula": "Ni2Si", "space_group": "P4/nmm", "property": "optical response and colour of a metal", "method": {"name": "r²SCAN", "program": "dft", "known_error": "In our tests on 21 metals, its reflectance near 633 nm missed the measured one by 4 percentage points in the median, but by 19 to 28 in copper, TiN and AuAl₂, and in an earlier test by 38 in VN."}, "notes": ["The spectrum is that of independent particles, without local fields or spin–orbit coupling. The free electrons' damping isn't calculated, but taken as 0.1 eV. The transitions between bands are smeared by 0.1 eV, and their lifetimes, which would smooth peaks and dips, are left out.", "A reflectance is a flat surface's at normal incidence, and the colour is that of its mirror reflection in daylight. They and ε are means over polarisations. The film is free-standing and has that mean ε, and the sunlight is AM1.5G. The sphere is far smaller than the wavelength, and a value for a range is a mean over photon energy.", "The lowest plasmon is taken as the first energy at which ε₁ rises through zero with an ε₂ under 2, or under 5 if that zero is sharp. The strongest peak of energy loss can lie far higher. Over 8 eV ε₁ often grazes zero, so the plasmon can be many eV wide, and another zero could have counted. Its energy hasn't been tested against measurement."], "structure": {"origin_choice": 2, "cell": {"a": 3.404, "c": 5.818}, "sites": [["Ni", "2a", 0.75, 0.25, 0], ["Ni", "2c", 0.25, 0.25, 0.3596], ["Si", "2c", 0.25, 0.25, 0.7395]], "relaxed_in": "r²SCAN", "starting_structure": "a calculated one from the Alexandria database"}, "values": {"unscreened_plasma_energy_of_free_electrons_eV": 3.34, "least_unscreened_plasma_energy_over_polarisations_eV": 3.05, "polarisation_of_plasmon_and_onset": "across c", "lowest_plasmon_eV": 19.1, "interband_onset_eV": null, "reflectance_percent": {"450 nm": 54, "550 nm": 54, "633 nm": 55, "650 nm": 56}, "permittivity_at_633_nm": {"ε1": -1.1, "ε2": 19}, "interband_ε2": {"0.5 eV": 54, "0.75 eV": 45, "1 eV": 37, "1.25 eV": 41, "1.5 eV": 29, "2 eV": 19, "3 eV": 11, "5 eV": 11}, "plasmonic_quality_−ε1/ε2_at_633_nm": 0.05, "colour_CIELAB": {"L*": 79, "a*": 1, "b*": 0, "C*": 1}, "sunlight_absorbed_by_an_opaque_piece_percent": 42, "daylight_through_a_10_nm_film_percent": 24, "width_of_hyperbolic_range_eV": 0.0, "absorption_of_a_small_sphere_in_water_um2_per_um3": {"400 to 700 nm": 17, "700 to 1350 nm": 4.6}, "mean_interband_ε2_from_800_to_2500_nm": 41}, "measured": ["Measured on Ni2Si (Pnma): plasma energy 2.4 eV (optical)."], "ground_state": {"method": "r²SCAN", "program": "dft", "energy_above_hull_meV_per_atom": 63, "magnetic_order": "none"}, "notes_on_the_results": {"notes": ["The free electrons' plasma energy is 3.34 eV (3.5 across c and 3.1 along c). The plasmon is given for light polarised across c, where the crystal conducts best. That polarisation's ε₁ first rises through zero at 0.44 eV, but with an ε₂ of 68 that is too damped to count as a plasmon. The lowest zero that is sharp, or has little loss, is the plasmon at 19.10 eV.", "Up to 8 eV, the mean ε₂ of the transitions between bands has local peaks of 55 at 0.6 eV and 11 at 4.9 eV. For light polarised across c, the ε₂ of the transitions between bands is already over 1 at 0.3 eV, the lowest energy that is looked at, so no onset is given. A clear window, in which it stays under 1 just above the plasmon, is looked for only where the plasmon lies under 5 eV.", "At 633 nm, by axis, ε is 4.1 + 19i across c and −11 + 20i along c. Depending on the polarisation, it reflects 50% across c and 67% along c, a contrast of 17 points.", "The absorption of a small sphere of it in water has no strong, clear peak between 0.5 and 5 eV, but rises to 45 μm² per μm³ by 5 eV. The sphere's plasmon needs ε₁ near −3.5 and a small ε₂.", "From 1.52 eV to 2.55 eV, ε₁ is negative for one polarisation and positive for another, and that is the widest of several such stretches. But to count as hyperbolic it has to be larger in size than ε₂ in both, and no such range is 0.05 eV wide. Within that stretch it comes nearest at 2.08 eV, where ε is 5.2 + 20i across c and −9.4 + 16i along c.", "The remaining notes are on the crystal's structure and ground state.", "The crystal lies 63 meV per atom above another structure of this formula, a measured one (COD 2310985) in space group Pnma."]}, "run_times": {"this_property": ["r²SCAN single point with independent-particle optics (6 atoms, 810 k-points, 43 empty bands): 12 min on 4 vCPUs (AMD EPYC)."]}}